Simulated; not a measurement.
{"material": "amorphous Ca₀.₆Si₀.₄O₁.₄ on 4H-SiC", "family": "amorphous insulators on GaN and silicon carbide", "design": {"channel": "4H-SiC", "host": "Ca", "guest": "Si", "share": 0.4, "nitrogen": 0}, "what": "band alignment of amorphous Ca₀.₆Si₀.₄O₁.₄ on 4H-SiC(0001)", "method": "The line-up is the mean of 10 stacks in r²SCAN, and the insulator's edges are the median of 6 vibrating cells in dielectric-dependent PBE0. All were quenched with the learned potential PET-MAD. The channel's edges are HSE06's, with spin–orbit coupling. The code is our DFT code, but for the channel's lattice and spin–orbit shift and the permittivity, which are VASP's. The interfaces are abrupt, with no interlayer. A stack has a gap if r²SCAN gives it over 0.3 eV at its one k-point. The others are averaged in, and the barriers are unsound if they are the majority. The optical permittivity is from r²SCAN in VASP.", "check_against_measurements": {"summary": "Barriers for holes were compared with 18 photoemission values from three groups, mostly of simple oxides on GaN. A change of insulator within one group's values was 0.63 eV off, against 1.03 eV for predicting no change, but among the metal oxides alone it was hardly better than predicting no change. Barriers for electrons failed the same check (1.6 eV off, no better than no change), and oxynitrides, the interface's own dipole and the other properties are unchecked.", "properties": {"barrier for holes": {"bar": "missed, with an error in a change of 0.63 eV, where 0.5 was allowed and predicting no change gives 1.03", "least_change_taken_as_resolved": "0.65 eV"}}, "failed": {"barrier for electrons": "an error in a change of 1.63 eV, against a bar of 0.50 and 1.60 for predicting no change"}}, "known_limit": "Against 12 measured cases on GaN and SiC, ten of this method's conduction edges were within about 0.8 eV, as often high as low. MgO's was about 3 eV too low, and that of an oxide of Al and Ti 1.5 eV too high. So a change in the barrier for electrons between insulators was no better than predicting none.", "caveats": ["By our own rule, a cell is partly crystallised if its cations' strongest Bragg peak is over half a perfect crystal's. Glassy ones have 0.15 to 0.4 of it, and some lie between.", "The hybrid's gaps of these glasses can miss those of real films by about 2 eV either way. Silica's is 9.9 eV against a measured 8.9 (Afanas'ev and Stesmans, 2000), and MgO's barriers on GaN are 2.3 eV for holes and 0.1 for electrons, against a measured 1.2 and 2.8 (Supardan and colleagues, 2019)."], "percent_of_stacks_with_a_gap": 100.0, "channel_gap_ev": 3.137, "values": {"electron_barrier_ev": 0.87, "hole_barrier_ev": 2.768, "insulator_gap_ev": 6.775, "density_g_cm3": 2.735, "optical_permittivity": 2.666}, "standard_errors_of_sampling": {"electron_barrier_ev": 0.246, "hole_barrier_ev": 0.237, "insulator_gap_ev": 0.221, "density_g_cm3": 0.039, "optical_permittivity": 0.027}, "partly_crystallised_but_counted_with_the_rest": {"stacks": "0 of 10", "cells_of_the_glass": "0 of 6"}, "definitions": "The barrier for holes is the channel's valence edge less the insulator's, and that for electrons is the insulator's conduction edge less the channel's. By our own rule, the glass's valence edge passes over one filled level for every 20 anions, which in oxides usually puts it 0.2 to 0.7 eV under the highest, and with nitrogen can put it further. Its conduction edge passes over up to as many empty levels that are spread over fewer than ten atoms.", "run_times": ["r²SCAN and HSE06 on the channel's crystal in our DFT code (8 atoms): 8 s on 16 vCPUs (Intel Xeon).", "melt, quench and vibrations of the glass with PET-MAD, 6 runs (113 atoms): 1,828 to 2,548 s each on 4 vCPUs (AMD EPYC).", "r²SCAN relaxation of the glass in our DFT code, 6 runs (113 atoms): 233 to 663 s each on 16 vCPUs (AMD EPYC, Intel Xeon).", "levels of the glass in our DFT code, once with HSE06 and twice with dielectric-dependent PBE0, 6 runs (113 atoms): 206 to 513 s each on 16 vCPUs (AMD EPYC, Intel Xeon).", "melt and quench of the insulator on the channel with PET-MAD, 10 runs (288 atoms): 1,222 to 1,606 s each on 16 vCPUs (AMD EPYC).", "r²SCAN relaxation of the stack in our DFT code, 10 runs (384 atoms): 162 to 609 s each on 16 vCPUs (AMD EPYC, Intel Xeon)."]}